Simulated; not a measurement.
{"formula": "K6BaBr8", "space_group": "Fm-3m", "property": "refractive index and optical absorption", "method": {"name": "r²SCAN+rVV10 by independent particles, moved to HSE06's gap, without excitons, local fields, phonons or spin–orbit coupling", "program": "dft", "known_error": "In our tests on 54 crystals with direct gaps over 1.2 eV, it missed the refractive index measured below the gap by 3% on average, while Abbe numbers were about a quarter too high, and absorption near the edge was often only half the measured."}, "notes": ["The onsets rest on HSE06's gap, which is too narrow in such halides, and leave out excitons, which lower a real edge and so take back part of that error. In our tests on five, that gap lay from 1.5 eV under the measured edge of absorption to 0.3 above it.", "The remaining notes are on the crystal's structure and ground state.", "The gap of a halide in r²SCAN+rVV10 is typically 25 to 35% too narrow, by our tests."], "caution": "Some of these results are doubtful; see the notes after them.", "values": {"refractive_index_at_long_wavelengths": 1.62, "electronic_permittivity": 2.61, "refractive_index_at_589_nm": 1.64, "abbe_number": 37, "onset_of_direct_absorption_at_1_per_μm_eV": 5.77, "onset_above_band_gap_eV": 0.01, "onset_of_direct_absorption_at_10_per_μm_eV": 6.46, "direct_absorption_at_589_nm_per_μm": 0, "efficiency_of_an_ideal_solar_cell_0.5_μm_thick_by_direct_absorption_percent": 0.0}, "structure": {"cell": {"a": 13.147}, "sites": [["K", "24d", 0, 0.25, 0.25], ["Ba", "4a", 0, 0, 0], ["Br", "8c", 0.25, 0.25, 0.25], ["Br", "24e", 0.2422, 0, 0]], "relaxed_in": "r²SCAN+rVV10", "starting_structure": "a calculated one from the Alexandria database"}, "ground_state": {"method": "r²SCAN+rVV10", "program": "dft", "energy_above_hull_meV_per_atom": 39, "magnetic_order": "none"}, "notes_on_the_results": {"notes": ["Every transition is moved up by 0.62 eV, which makes the least direct gap 5.76 eV, as in HSE06. That is also its band gap.", "The transition across r²SCAN+rVV10's least direct gap, at Γ, is allowed: its Kane energy 2|p|²/m is 7.24 eV, as a mean over polarisations. That is summed over the 3 transitions within about 0.03 eV of the lowest.", "Up to 13 eV, the mean ε₂, smoothed by 0.1 eV, has peaks of 2.7 at 7.2 eV, 4.2 at 8.3 eV, 3.3 at 9.4 eV and 3.4 at 10.7 eV.", "Spin–orbit coupling, which is left out, narrows the least direct gap by 0.18 eV, and may move the onsets by as much."]}, "run_times": {"this_property": ["HSE06 single point with band energies (15 atoms, 2×2×2 k-mesh, bands at 1 k-point): 11 s on 16 vCPUs (AMD EPYC).", "r²SCAN+rVV10 single point with independent-particle optics (15 atoms, 3×3×3 k-mesh, 161 bands, k·p interpolation between the k-points): 19 s on 4 vCPUs (AMD EPYC).", "r²SCAN+rVV10 single point with independent-particle optics (15 atoms, 3×3×3 k-mesh, 1 k-point for the optics, 56 empty bands): 15 s on 4 vCPUs (AMD EPYC).", "Together these used 5.2 vCPU-minutes."]}}